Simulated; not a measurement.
{"formula": "Ca2Cu3Si", "space_group": "Cm", "property": "surface energy and work function", "of": {"face": "(0 1 0)", "termination": "Ca2Cu3Si, with Ca2Cu3Si at 2.15 Å beneath it as cut"}, "method": {"name": "r²SCAN on a slab", "program": "dft", "known_error": "In our r²SCAN tests, work functions were 0.2 eV too low on average and up to 0.7 (37 faces of 16 crystals), and five elements' mean surface energies within 21% of measurement; compounds' are untested."}, "notes": ["The surface stress is rough: in our test on one face of a metal, it went from 0.8 to 1.9 N/m with the mesh and the thickness.", "The cut breaks 23.5 Ca–Cu (2.90 to 3.29 Å), 7.8 Ca–Si (3.02 to 3.23 Å), 3.9 Ca–Ca (3.52 Å), 3.9 Cu–Cu (2.53 Å) and 3.9 Cu–Si (2.41 Å) bonds per nm², for the two new faces together.", "The slab is bare and stoichiometric. A learned potential (PET-OMat) chose its cut and starting positions, from which r²SCAN relaxed it. A reconstruction may have been missed, and no other thickness was tried."], "caution": "The crystal's structure or ground state is in some doubt; see the notes after the results.", "values": {"surface_energy_J_per_m2": 1.1, "work_function_eV": 3.25, "tensile_surface_stress_averaged_over_directions_N_per_m": 1.3, "outer_atoms_move_out_from_slab_middle_A": {"Ca": 0.08, "Cu": {"least": -0.3, "greatest": -0.04}, "Si": -0.06}}, "structure": {"cell": {"a": 10.005, "b": 4.292, "c": 7.105, "beta": 134.02}, "sites": [["Ca", "2a", 0, 0, 0], ["Ca", "2a", 0.1121, 0, 0.6218], ["Cu", "2a", 0.3779, 0, 0.5606], ["Cu", "2a", 0.406, 0, 0.2132], ["Cu", "2a", 0.7227, 0, 0.0617], ["Si", "2a", 0.7252, 0, 0.4127]], "relaxed_in": "r²SCAN", "starting_structure": "a calculated one from the Alexandria database", "slab": {"atoms": 30, "thickness_A": 10.7, "surface_cell": {"a": 7.11, "b": 7.2, "gamma": 88.8}}}, "ground_state": {"method": "r²SCAN", "program": "dft", "energy_above_hull_meV_per_atom": 48, "magnetic_order": "none"}, "notes_on_the_results": {"notes": ["Relaxing forms new Cu–Cu bonds of 2.58 Å in place of severed ones.", "The remaining notes are on the crystal's structure and ground state.", "Another structure of this formula, one built by analogy with a form of Mg₂Cu₃Si, in space group P6_3/mmc, lies 7 meV per atom below the crystal."]}, "run_times": {"this_property": ["The learned potential PET-OMat, first guess at the structure, which DFT may not use (6 atoms): 9 s on 4 vCPUs (AMD EPYC).", "The learned potential PET-OMat, screening and relaxations of candidate slabs, 3 runs (at most 112 atoms): from 26 s (1 face) to 2.6 min (15 faces) on 16 vCPUs (AMD EPYC), summing to 3.8 min.", "r²SCAN relaxation in a fixed cell, 3 runs (cell with vacuum): from 25 s (18 atoms, 81 k-points, 4 steps) to 55 s (30 atoms, 36 k-points, 5 steps) on 16 vCPUs, summing to 2.1 min.", "r²SCAN single point, 6 runs: from 22 s (6 atoms, 13×13×13 k-mesh) to 64 s (6 atoms, 1,984 k-points) on 16 vCPUs, summing to 4.1 min.", "Together these used 2.7 vCPU-hours.", "These runs were for 3 cuts of its faces together."]}}